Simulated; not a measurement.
{"formula": "CaYFe2O6", "space_group": "Pmn2_1", "property": "altermagnetism and spin splitting", "method": {"name": "r²SCAN+U (U = 2.5 eV on Fe)", "program": "dft", "known_error": "Its classing of a given order agreed with a second analysis for all 137 antiferromagnets in our tests, and r²SCAN overstated the largest splitting by 40% in the one metal that we set against photoemission (Yang et al., arXiv:2405.12575)."}, "notes": ["These values belong to the calculated collinear order, which may well not be the real one, and another order would have others.", "The remaining notes are on the crystal's structure and ground state.", "In our tests on oxides, the gap in r²SCAN with a U missed measured ones by 0.5 eV on average, and was about as often too wide as too narrow.", "r²SCAN+U can choose the wrong magnetic order, or give one to a crystal that really has none."], "caution": "The crystal's structure or ground state is in some doubt; see the notes after the results.", "values": {"is_altermagnet": true, "largest_spin_moment_within_a_sphere_μB": 3.86, "wave_type": "d", "mean_splitting_in_the_top_1_eV_of_filled_states_eV": 0.066, "mean_splitting_in_the_bottom_1_eV_of_empty_states_eV": 0.15, "largest_splitting_in_those_filled_states_eV": 0.308, "is_clearly_below_other_sorts_of_order": false, "best_other_order_less_best_altermagnet_meV_per_magnetic_atom": null}, "structure": {"cell": {"a": 7.46, "b": 5.604, "c": 5.297}, "sites": [["Ca", "2a", 0, 0.1918, 0], ["Y", "2a", 0, 0.6742, 0.4674], ["Fe", "4b", 0.2495, 0.2397, 0.4827], ["O", "2a", 0, 0.2733, 0.572], ["O", "2a", 0, 0.7771, 0.8839], ["O", "4b", 0.1983, 0.9361, 0.2888], ["O", "4b", 0.2049, 0.4475, 0.1989]], "relaxed_in": "r²SCAN+U (U = 2.5 eV on Fe)", "starting_structure": "a guess, made by putting other elements into another crystal's structure, and relaxing or resizing it with learned potentials"}, "ground_state": {"method": "r²SCAN+U", "program": "dft", "energy_above_hull_meV_per_atom": 5, "magnetic_order": "antiferromagnetic"}, "notes_on_the_results": {"notes": ["In the calculated order, spins are parallel out to 3.73 Å, and opposed in all of the Fe–Fe pairs at 3.77 Å and in all at 3.94 Å. The real crystal's pattern can be another.", "It is an altermagnet, of d-wave type. No translation or inversion takes one spin's atoms to the other's, but a twofold screw rotation does. So the two spins' bands are split, with a sign that changes across two surfaces through Γ. Of the orders that were searched, the best that isn't an altermagnet came out no higher than it. That compares the best order of each sort on the structure and k-points of the search's rougher runs, and so leaves out what each gains by relaxing. An order that alternates from cell to cell is no altermagnet. For each of the 7 distinct ways to double the cell, the one that is most like this order was also run, with no atom moved from this order's own relaxed structure. The lowest of those, which alternates across the (100) planes, lies 2.6 meV per Fe higher.", "The splittings leave out spin–orbit coupling, and are between each band and the same band of the other spin at its k-point. A mean splitting is over a mesh of 1,009 k-points that is skewed to keep off the planes where symmetry allows no splitting. The largest splitting found in the top 1 eV of the filled states is 0.31 eV, between −0.92 and −0.61 eV from the valence top, at a point near k = (0.43, 0.17, 0.3). Bands are paired in order of energy, which understates a splitting where they cross. Here k is in the reciprocal axes of the conventional cell.", "The remaining notes are on the crystal's structure and ground state.", "A distortion to a lower symmetry strains the crystal by up to 0.8% and shifts atoms by up to 0.07 Å, which is averaged out in the structure that is given."]}, "run_times": {"this_property": ["r²SCAN+U single point with band energies (20 atoms, 512 k-points, bands at 504 k-points, spin-polarised): 3.4 min on 16 vCPUs (AMD EPYC).", "r²SCAN+U single point, 8 runs (spin-polarised): from 28 s (20 atoms, 96 k-points) to 82 s (40 atoms, 48 k-points) on 16 vCPUs, summing to 7.0 min.", "Together these used 2.8 vCPU-hours."]}}